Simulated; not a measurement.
{"formula": "SrCu2Se2", "space_group": "I4/mmm", "property": "orbital make-up of the electronic states", "method": {"name": "r²SCAN, with Löwdin's projections of the states", "program": "our DFT code", "known_error": "In our tests on 61 crystals, our DFT code and VASP agreed within 0.05 eV on a centre and 1 point on a share nine times in ten, but another choice of orbitals often changes a share by 10 to 60% of itself, and typically moves a centre by 0.1 eV, or by 0.3 for an early metal's d and 0.7 for a metal's p."}, "notes": ["Our DFT code projects the states on free atoms' orbitals, made orthogonal by Löwdin's method, and our own script averages over energy, so counts and shares are approximate.", "A shell's centre is the mean energy of the middle 80% of its filled states, over all its element's atoms, and its marks are the means around their 10% and 90% points. Its count includes its share of the bonds, so a formally empty shell has one too.", "Energies are from the valence-band top, and states are counted down to −12 eV, or −17 for Se 4p. A shell may have gaps between its marks, so its centre is a mean and needn't be a level. Weight in a distant band can pull a mark far out, and the centre too.", "The shares of the highest filled and the lowest empty state are means over any states that are degenerate with them. Those within 0.3 eV can differ, since a flatter band nearby can outweigh that state.", "The rest of the states lies in shells that aren't named, such as most elements' outer s, or in no orbital, as between the atoms. At the lowest empty state it is so large that the named shells are a poor description. Most metals' empty p shells aren't projected on, so their neighbours' counts and shares take in part of that weight.", "The empty d shell of Sr is projected on for the shares, and not for the counts.", "The d shell of Sr is wide enough to take in part of the neighbours' states, so its weight in the filled states can be too high.", "These states are calculated without spin–orbit coupling, which would split Se 4p.", "The remaining notes are on the crystal's structure and ground state.", "r²SCAN puts Cu's and Ag's filled d levels too high, so such a compound's gap is typically 0.6 to 1.1 eV too narrow, and can close."], "caution": "The crystal's structure or ground state is in some doubt; see the notes after the results.", "values": {"filled_shells": {"Cu 3d": {"electrons_per_atom": 9.8, "centre_eV": -2.07, "lower_mark_eV": -3.7, "upper_mark_eV": -0.9}, "Se 4p": {"electrons_per_atom": 5.2, "centre_eV": -3.67, "lower_mark_eV": -5.6, "upper_mark_eV": -0.7}}, "shares_within_0.3_eV_of_the_valence_band_top_percent": {"Se 4p": 51, "Cu 3d": 43, "Sr 4d": 4, "the rest": 2}, "shares_within_0.3_eV_of_the_conduction_band_bottom_percent": {"Sr 4d": 68, "Cu 3d": 3, "Se 4p": 3, "the rest": 26}, "shares_of_the_highest_filled_state_percent": {"Se 4p": 53, "Cu 3d": 43, "Sr 4d": 2, "the rest": 1}, "shares_of_the_lowest_empty_state_percent": {"Se 4p": 4, "the rest": 95}}, "structure": {"cell": {"a": 3.912, "c": 13.149}, "sites": [["Sr", "2a", 0, 0, 0], ["Cu", "4d", 0, 0.5, 0.25], ["Se", "4e", 0, 0, 0.3688]], "relaxed_in": "r²SCAN", "starting_structure": "a calculated one from the Open Quantum Materials Database"}, "ground_state": {"method": "r²SCAN", "program": "our DFT code", "energy_above_hull_meV_per_atom": 87, "magnetic_order": "none"}, "notes_on_the_results": {"notes": ["The remaining notes are on the crystal's structure and ground state.", "Another structure of this formula, one built by analogy in space group Pnma, lies 51 meV per atom below the crystal."]}, "run_times": {"this_property": ["Our DFT code, r²SCAN single point with density of states, 2 runs (5 atoms, 7×7×7 k-mesh, 15×15×15 k-mesh for the density of states): 35 to 36 s each on 4 vCPUs (Intel Xeon).", "Of these, the runs added for the analysis of the shells (methods run: r²SCAN) used 2.4 vCPU-minutes.", "Of these, the runs added for the analysis of the band edges (methods run: r²SCAN) used 2.3 vCPU-minutes.", "A calculation may also rest on runs that weren't added for it."]}}